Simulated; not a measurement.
{"formula": "Sc2TiPd9", "space_group": "P4/mmm", "property": "relaxed structure and formation energy", "method": {"name": "r²SCAN", "program": "dft", "known_error": "On alloys and other crystals with few anions or none in our tests, it missed measured formation enthalpies by 0.05 eV per atom and volumes by 1.5% on average. Its competing phases and elements may have used any of our builds. Put on one zero, their energies agreed within 0.13 meV per atom in nine of ten, but about one magnetic run in fifty ended in another state."}, "notes": ["A learned potential took the relaxation's first steps, and DFT finished it. No distortion of lower symmetry was looked for, except any that an order of spins or orbitals brings, so the crystal may be unstable against one.", "The hull is built from a list of measured and predicted phases of these elements, in the same method. Most of those were relaxed by a learned potential and then loosely by DFT, which in a few left the potential's cell as it was.", "In our tests the cohesive energies of 22 transition metals missed by 0.4 eV per atom on average, and a compound carries its elements' errors in proportion.", "The states at the Fermi level are averaged over about 0.1 eV.", "A label such as Pd1 counts that element's sites, in the structure's order.", "The formation energy is relative to hcp Sc (ferromagnetic in r²SCAN, unlike the real metal; the moments lower that metal by about 40 meV per Sc atom), ω-Ti (lower in r²SCAN than its usual form) and fcc Pd (ferromagnetic in r²SCAN, unlike the real metal; the moments lower that metal by about 10 meV per Pd atom).", "Our list of phases has no other structure of this formula, so none was compared."], "structure": {"cell": {"a": 3.945, "c": 11.848}, "sites": [["Sc", "2g", 0, 0, 0.3328], ["Ti", "1a", 0, 0, 0], ["Pd", "1c", 0.5, 0.5, 0], ["Pd", "2e", 0, 0.5, 0.5], ["Pd", "2h", 0.5, 0.5, 0.3298], ["Pd", "4i", 0, 0.5, 0.1596]], "relaxed_in": "r²SCAN", "before_relaxation": {"source": "a calculated one from the Alexandria database", "space_group": "P4/mmm", "cell": {"a": 3.978, "c": 11.954}, "sites": [["Sc", "2g", 0, 0, 0.3325], ["Ti", "1a", 0, 0, 0], ["Pd", "1c", 0.5, 0.5, 0], ["Pd", "2e", 0, 0.5, 0.5], ["Pd", "2h", 0.5, 0.5, 0.3297], ["Pd", "4i", 0, 0.5, 0.1596]]}}, "values": {"formation_energy_eV_per_atom": -0.806, "energy_above_hull_meV_per_atom": 0, "cohesive_energy_eV_per_atom": 4.94, "band_gap_eV": 0.0, "states_at_fermi_level_per_eV_per_atom": 0.48, "unenhanced_sommerfeld_coefficient_mJ_per_K2_per_mol_of_atoms": 1.13, "density_g_per_cm3": 9.87, "volume_Å3_per_atom": 15.36, "magnetic_order": "none", "dimensions_of_bonding": 3, "is_polar": false, "nearest_neighbours_Å": {"Pd–Pd": 2.73, "Ti–Pd": 2.73, "Sc–Pd": 2.79}, "neighbours": {"Sc": "12 Pd (4 at 2.79, 4 at 2.80 and 4 at 2.85 Å) [cuboctahedron]", "Ti": "12 Pd (8 at 2.73 and 4 at 2.79 Å) [cuboctahedron]", "Pd1": "8 Pd at 2.73 Å and 4 Ti at 2.79 Å [cuboctahedron]", "Pd2": "8 Pd (4 at 2.79 and 4 at 2.82 Å) and 4 Sc at 2.80 Å [cuboctahedron]", "Pd3": "4 Sc at 2.79 Å and 8 Pd at 2.82 Å [cuboctahedron]", "Pd4": "2 Ti at 2.73 Å, 8 Pd (2 at 2.73, 4 at 2.79 and 2 at 2.82 Å) and 2 Sc at 2.85 Å [cuboctahedron]"}, "shortest_distances_of_other_pairs_Å": {"Sc–Ti": 3.94, "Sc–Sc": 3.94, "Ti–Ti": 3.94}, "lowest_mixture_of_other_formulas": [{"formula": "Sc3TiPd12", "space_group": "P4/mmm", "share_of_atoms": 0.667, "formation_energy_eV_per_atom": -0.821, "structure_is_from": "Alexandria"}, {"formula": "ScTiPd6", "space_group": "P4/mmm", "share_of_atoms": 0.333, "formation_energy_eV_per_atom": -0.777, "structure_is_from": "Alexandria"}], "energy_above_that_mixture_meV_per_atom": 0}, "notes_on_the_results": {"notes": ["The relaxed crystal is itself among the listed phases, one from Alexandria.", "No lower state came from starting with parallel or opposed spins."]}, "run_times": {"relaxation_and_ground_state": ["The learned potential PET-MAD, first guess at the structure, which DFT may not use (12 atoms): 10 s on 4 vCPUs (AMD EPYC).", "r²SCAN single point, 9 runs (12 atoms): from 10 s (196 k-points, light settings) to 24 s (243 k-points, spin-polarised, light settings) on 4 vCPUs (AMD EPYC), summing to 2.4 min.", "r²SCAN single point, 3 runs (24 atoms, spin-polarised, light settings): from 14 s (98 k-points) to 22 s (128 k-points) on 16 vCPUs (AMD EPYC), summing to 52 s.", "r²SCAN relaxation, 2 runs (12 atoms): 13 s (196 k-points, 5 steps) and 16 s (486 k-points, 4 steps) on 16 vCPUs (AMD EPYC).", "r²SCAN single point with band energies (12 atoms, 256 k-points, bands at 126 k-points): 14 s on 16 vCPUs (AMD EPYC).", "Together these used 35 vCPU-minutes."]}}